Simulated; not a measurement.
{"formula": "Ba4AcIr3O12", "space_group": "C2/m", "property": "refractive index and optical absorption", "method": {"name": "r²SCAN by independent particles, moved to HSE06's gap, without excitons, local fields, phonons or spin–orbit coupling", "program": "dft", "known_error": "We have no test on magnets, and in our tests on 54 other crystals with direct gaps over 1.2 eV, it missed the refractive index measured below the gap by 3% on average."}, "notes": ["Spin–orbit coupling, which is left out, may change the gap and this spectrum.", "The onsets share the error of HSE06's gap. In our one test on a magnet of a 4d or 5d metal HSE06's gap was about 2 eV wider than the measured one, and in 44 magnetic insulators of 3d metals it missed by 0.7 eV on average.", "Coordinates of k are in the reciprocal axes of the conventional cell.", "The remaining notes are on the crystal's structure and ground state.", "The magnetic orders were compared without spin–orbit coupling, which is strong on Ir, and can change which is lowest.", "r²SCAN can choose the wrong magnetic order, or give one to a crystal that really has none."], "caution": "Some of these results are doubtful; see the notes after them.", "values": {"refractive_index_at_long_wavelengths": 2.76, "electronic_permittivity": 7.61, "refractive_index_at_589_nm": 2.29, "refractive_index_at_589_nm_by_polarisation": {"at 9° from a": 1.28, "along b": 1.67, "nearly perpendicular to the ab plane": 3.37}, "birefringence_at_long_wavelengths": 0.667, "birefringence_at_589_nm": 2.088, "abbe_number": null, "onset_of_direct_absorption_at_1_per_μm_eV": 1.4, "onset_above_band_gap_eV": 0.04, "onset_of_direct_absorption_at_10_per_μm_eV": 1.4, "direct_absorption_at_589_nm_per_μm": 12, "efficiency_of_an_ideal_solar_cell_0.5_μm_thick_by_direct_absorption_percent": 32.3}, "structure": {"cell": {"a": 10.222, "b": 6.006, "c": 10.959, "beta": 110.7}, "sites": [["Ba", "4i", 0.1304, 0, 0.3917], ["Ba", "4i", 0.2667, 0, 0.823], ["Ac", "2a", 0, 0, 0], ["Ir", "2d", 0, 0.5, 0.5], ["Ir", "4i", 0.4346, 0, 0.2541], ["O", "4i", 0.2519, 0, 0.1236], ["O", "4i", 0.3728, 0, 0.6051], ["O", "8j", 0.0064, 0.2636, 0.8371], ["O", "8j", 0.1121, 0.264, 0.6282]], "relaxed_in": "r²SCAN", "starting_structure": "a guess, made by putting other elements into another crystal's structure, and relaxing or resizing it with learned potentials"}, "ground_state": {"method": "r²SCAN", "program": "dft", "energy_above_hull_meV_per_atom": 1, "magnetic_order": "antiferromagnetic"}, "notes_on_the_results": {"notes": ["Every transition is moved up by 1.20 eV, which makes the least direct gap 1.40 eV, as in HSE06. The band gap in HSE06 is 1.36 eV, and without phonons nothing is absorbed between the two.", "The transition across r²SCAN's least direct gap, at a point near k = (0.01, 0.38, 0.47), is weak: its Kane energy 2|p|²/m is 0.07 eV, as a mean over polarisations. No transition at that point up to 3.0 eV higher has a mean Kane energy of 1 eV. But absorption is strong just above that gap, so the transition across the least direct gap doesn't describe the edge.", "Up to 8 eV, the mean ε₂, smoothed by 0.1 eV, has 5 peaks, of which the lowest in energy and the most prominent are 7.8 at 1.5 eV, 12 at 2.6 eV, 1.5 at 4.6 eV and 6.6 at 6.8 eV.", "Light of 589 nm lies above the direct gap, so the index there is the real part of a complex one, which we haven't tested and which can change fast with the wavelength. The mean index rises by 1.6714 from 656 to 486 nm, for an Abbe number of 0.8, which doesn't count, since the crystal absorbs at or near those wavelengths.", "Sunlight (AM1.5G) offers 34.3 mA/cm² above the band gap of 1.36 eV, of which a film 500 nm thick on a mirror, with no reflection at its front, absorbs 33.0. With only the radiative loss of a perfect absorber with that gap, a film's efficiency would be 32.3%. That is as uncertain as the absorption near the edge.", "The shift exceeds the gap that it corrects, so the strength of the absorption near the edge is uncertain. Where that absorption is strong, the index is uncertain too, even at long wavelengths. In a magnet one shift for all transitions is crude, and those within an ion's own shell, which colour many such crystals, are missing. If p, d or f levels of Ir form a band edge, spin–orbit coupling mixes them, which can brighten a weak or forbidden transition, though not one that parity forbids.", "HSE06 can hold up moments and open a false gap in a compound of a 4d or 5d metal that is really a metal, as many ruthenates and molybdates are.", "The remaining notes are on the crystal's structure and ground state.", "Without a U, the gap in r²SCAN of a compound with moments on an open d shell can be several times too narrow."]}, "run_times": {"this_property": ["HSE06 single point with band energies (20 atoms, 24 k-points, bands at 8 k-points, spin-polarised): 1.8 min on 32 vCPUs (Intel Xeon).", "r²SCAN single point with independent-particle optics, 2 runs (20 atoms, 288 k-points, spin-polarised): 6.5 min (1 k-point for the optics, 71 empty bands) and 25 min (112 empty bands, k·p interpolation between the k-points) on 16 vCPUs.", "Together these used 9.3 vCPU-hours."]}}